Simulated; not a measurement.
{"formula": "CoIrP", "space_group": "F-43m", "property": "surface energy and work function", "of": {"face": "(1 1 1)", "terminations": ["Ir, with P at 0.77 Å beneath it as cut", "Co, with P at 0.77 Å beneath it as cut"]}, "method": {"name": "r²SCAN on a slab", "program": "dft", "known_error": "In our r²SCAN tests, work functions were 0.2 eV too low on average and up to 0.7 (37 faces of 16 crystals), and five elements' mean surface energies within 21% of measurement; compounds' are untested."}, "notes": ["The slab has no spin, so any moment that Co would take up at the face is left out.", "The surface stress is rough: in our test on one face of a metal, it went from 0.8 to 1.9 N/m with the mesh and the thickness.", "The cut breaks 24.2 Co–Ir (2.67 Å), 8.1 Co–P (2.32 Å) and 8.1 Ir–P (2.32 Å) bonds per nm², for the two new faces together.", "The slab's two sides differ, so its energy and stress are their means, and any pair of numbers is in the order of the terminations.", "The slab is bare and stoichiometric. A learned potential (PET-OMat) chose its cut and starting positions, from which r²SCAN relaxed it, with its middle held. A reconstruction may have been missed, and no other thickness was tried.", "The values leave out spin–orbit coupling."], "values": {"mean_surface_energy_J_per_m2": 2.03, "work_function_eV": [5.07, 4.28], "mean_tensile_surface_stress_averaged_over_directions_N_per_m": 2.0, "outer_atoms_move_out_from_slab_middle_A": [{"Ir": -0.08}, {"Co": -0.14}]}, "structure": {"cell": {"a": 5.35}, "sites": [["Co", "4a", 0, 0, 0], ["Ir", "4b", 0.5, 0.5, 0.5], ["P", "4c", 0.25, 0.25, 0.25]], "relaxed_in": "r²SCAN", "starting_structure": "a calculated one from the Alexandria database", "slab": {"atoms": 15, "thickness_A": 15.4, "surface_cell": {"a": 3.78, "b": 3.78, "gamma": 120.0}}}, "ground_state": {"method": "r²SCAN", "program": "dft", "energy_above_hull_meV_per_atom": 0, "magnetic_order": "none"}, "run_times": {"this_property": ["The learned potential PET-OMat, first guess at the structure, which DFT may not use (3 atoms): 5 s on 4 vCPUs (AMD EPYC).", "The learned potential PET-OMat, screening and relaxations of candidate slabs, 4 runs (at most 112 atoms): from 23 s (1 face) to 55 s (7 faces) on 16 vCPUs, summing to 2.1 min.", "r²SCAN relaxation in a fixed cell, 4 runs (cell with vacuum): from 19 s (15 atoms, 100 k-points, 4 steps) to 91 s (36 atoms, 49 k-points, 7 steps) on 16 vCPUs (Intel Xeon), summing to 3.0 min.", "r²SCAN single point, 3 runs (cell with vacuum): from 41 s to 2.9 min (both of those: 36 atoms, 121 k-points) on 16 vCPUs (Intel Xeon), summing to 4.3 min.", "r²SCAN single point, 4 runs: from 56 s (3 atoms, 4,725 k-points) to 2.0 min (3 atoms, 5,775 k-points) on 4 vCPUs (Intel Xeon), summing to 5.8 min.", "Together these used 2.9 vCPU-hours.", "These runs were for 4 cuts of its faces together."]}}